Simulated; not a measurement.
{"formula": "Ba4Ag3Ge20", "space_group": "Pm-3n", "property": "relaxed structure and ground state", "method": {"name": "r²SCAN+rVV10", "program": "dft", "in_general": "The crystal is relaxed with density functional theory in a plane-wave PAW code, using r²SCAN+rVV10, with spin. That is r²SCAN, a meta-GGA functional, with the nonlocal rVV10 term for dispersion forces. DFT starts from a learned potential's guess (PET-MAD or PET-OMat) where that lies near the starting structure, and from the starting structure too where the guess goes far. A few collinear magnetic orders are tried wherever a moment survives, and the relaxation keeps the starting symmetry unless such an order lowers it. All this is at 0 K, for perfectly ordered crystals, without zero-point energy, spin–orbit coupling or a Hubbard U."}, "values": {"volume_Å3_per_atom": 23.5, "density_g_per_cm3": 6.09, "formation_energy_eV_per_atom": -0.311, "cohesive_energy_eV_per_atom": 4.0, "band_gap_eV": 0.0, "magnetic_order": "none"}, "structure": {"cell": {"a": 10.826}, "sites": [["Ba", "2a", 0, 0, 0], ["Ba", "6c", 0.25, 0, 0.5], ["Ag", "6d", 0.25, 0.5, 0], ["Ge", "16i", 0.1831, 0.1831, 0.1831], ["Ge", "24k", 0, 0.1154, 0.3072]], "relaxed_in": "r²SCAN+rVV10", "starting_structure": "a calculated one from the Materials Project", "before_relaxation": {"space_group": "Pm-3n", "cell": {"a": 11.02}, "sites": [["Ba", "2a", 0, 0, 0], ["Ba", "6c", 0.25, 0, 0.5], ["Ag", "6d", 0.25, 0.5, 0], ["Ge", "16i", 0.1829, 0.1829, 0.1829], ["Ge", "24k", 0, 0.1152, 0.3073]]}}, "notes_on_the_results": {"notes": ["Relaxed Ba₄Ag₃Ge₂₀: space group Pm-3n, 54 atoms in the primitive cell, 23.50 Å³ per atom, 6.09 g/cm³", "Neighbours: Ba1 has 20 Ge (8 at 3.43 and 12 at 3.55 Å). Ba2 has 20 Ge (8 at 3.64, 8 at 4.03 and 4 at 4.21 Å) and 4 Ag at 3.83 Å. Ag has 4 Ge at 2.55 Å and 4 Ba at 3.83 Å. Ge1 has 4 Ge (3 at 2.50 and 1 at 2.51 Å), 4 Ba (1 at 3.43 and 3 at 4.03 Å) and 3 Ag at 4.03 Å [9 more Ge at 3.96 to 4.07 Å]. Ge2 has 3 Ge at 2.50 Å, 1 Ag at 2.55 Å and 4 Ba (1 at 3.55, 2 at 3.64 and 1 at 4.21 Å) [11 more Ge at 4.02 to 4.18 Å].", "Formation energy: −0.311 eV per atom, from bcc Ba (space group Im-3m), fcc Ag (space group Fm-3m) and Ge (space group Fd-3m).", "Magnetism: no moments survive from a start with parallel spins.", "Band gap (r²SCAN+rVV10): none, so it is a metal. Its Fermi level lies about 0.1 eV below a gap of about 0.4 eV, with 2 holes between them for every 54 atoms. The density of states at the Fermi level, averaged over about 0.1 eV, is 0.30 per eV per atom."]}, "run_times": {"this_calculation": ["The learned potential PET-MAD, first guess at the structure, which DFT may not use (54 atoms): 9 s on 4 vCPUs (AMD EPYC).", "r²SCAN+rVV10 single point, 4 runs (54 atoms): from 12 s (32 k-points, light settings) to 32 s (5×5×5 k-mesh) on 16 vCPUs (AMD EPYC), summing to 95 s.", "r²SCAN+rVV10 relaxation (54 atoms, 32 k-points, 5 steps): 27 s on 16 vCPUs (AMD EPYC).", "r²SCAN+rVV10 single point with band energies (54 atoms, 54 k-points, bands at 19 k-points): 55 s on 16 vCPUs (Intel Xeon).", "Together these used 48 vCPU-minutes."]}}